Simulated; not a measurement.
{"material": "amorphous SiO₂/largely crystalline HfO₂ with an oxide layer of 75% Ge and 25% Pa", "family": "dipole layers between amorphous silica and largely crystalline hafnia", "design": {"dopant": "Pa", "codopant": "Ge", "share": 75}, "added_cations_1e14_per_cm2": {"Ge": 5.44, "Pa": 1.81}, "method": "Learned potentials made this structure. NEP89 quenched the two films, and PET-MAD relaxed them, and then, with every mass set to 25 u, melted the middle of the stack at 5000 K, held it at 3200 K for 4.5 ps, cooled it to 1400 K in 9 ps and then to 100 K, and relaxed it. r²SCAN at 500 eV (PAW, Γ point, dipole correction) then relaxed it for up to 12 steps, towards 0.12 eV/Å. Atoms tagged 0 stayed where the potentials put them, and those tagged 2 moved as one body. The undoped stacks' and crystalline oxides' values were calculated beforehand in the DFT code, with the same PAW files. A threshold shift is the vacuum step of a blank, which is the same stack with a layer of HfO₂, less this stack's.", "check_against_measurements": "This method missed its check: for six elements, differences between mean shifts were 0.32 V off, where 0.25 was allowed and predicting no change gives 0.44. That supports a large change's direction, and not its size. The other quantities are unchecked. No measured shift was compared for Ge. No measured shift was compared for Pa.", "limits": "There is no silicon channel, gate metal or fixed charge, and the layer was put at the interface by hand. The potentials have no explicit long-range electrostatics. PET-MAD's energies favour large dipoles more than r²SCAN's do, so it probably exaggerates differences between layers. The slab's free faces can set its gap. The melt's height is fixed by an assumed volume for each oxide, which the added thickness mostly repeats.", "note": "This is one small glass. Its step scatters from glass to glass by 0.6 to 1.2 V, depending on the layer, so only the mean of many is a prediction. A state's shares are as the DFT code divides it among the atoms, and another division would give other shares.", "zero_of_the_shifts": "The blank only adds HfO₂ to HfO₂, which should shift nothing, yet its vacuum step lies 0.26 ± 0.05 V from that of the stack with no layer, for an unknown cause. So the zero of these shifts is unsure by about that much, and those from the blank were mostly more negative than the measured ones. This layer's mean shift is negative from the blank and positive from the stack with no layer, so the calculation doesn't show which way it moves a threshold.", "threshold_shift_of_all_cells_V": {"mean": -0.126, "standard_error": 0.066, "cells": 125, "mean_from_the_stack_with_no_layer": 0.135}, "r2SCAN": {"vacuum_step_hafnia_less_silica_eV": -1.318, "slab_gap_eV": 3.012, "highest_filled_state_shares": {"Si": 0.0, "O": 0.95, "Hf": 0.05, "Ge": 0.0, "Pa": 0.0}, "lowest_empty_state_shares": {"Si": 0.0, "O": 0.09, "Hf": 0.01, "Ge": 0.0, "Pa": 0.9}, "threshold_shift_V": -0.226, "largest_force_left_eV_per_angstrom": 0.081, "dopants": {"Ge": {"effective_coordination_number": 4.12, "oxygen_bond_angstrom": 1.774, "share_of_its_oxygens_on_Si": 0.05, "share_of_its_oxygens_on_Hf": 0.57}, "Pa": {"effective_coordination_number": 4.51, "oxygen_bond_angstrom": 2.134, "share_of_its_oxygens_on_Si": 0.09, "share_of_its_oxygens_on_Hf": 0.55}}, "Si_O_Si_bridges": 46, "oxygens_on_one_Si": 4, "O_O_bonds": 0}, "structure_from_the_learned_potentials": {"cell_angstrom": [10.5, 10.5, 29.0], "elements": "Si O Si Si Si O O O O Si O O Si O O O O O Si O O Si O O Si Si O Si O Si O O O O Si O O Si O Si O O O Si Si O Si Si Si O Si O O O Si O O O O O O O O Si O O O O O Si O O Hf O Hf O O O O O O Hf O O O Hf Hf O Hf O O Hf Hf Hf O O Hf O Hf O O Hf Hf Hf O Hf O O O Hf O O Hf Hf Hf O O O O O O Hf O O Hf O O O O O O O O O O Hf O O Hf Hf O O O O O Ge O O Pa O O O Ge Ge O O O O Ge O O O O Ge Pa O Ge O O", "tags": "0000100111000100000111001101100111011011100001101100001110011011110010002212121222122121222221112111211221222211221221211221112222211111121111111111111111111111111111111", "positions_angstrom": [[8.664, 9.329, 6.13], [10.185, 8.838, 6.069], [7.684, 6.596, 5.983], [7.259, 2.282, 8.409], [7.964, 8.483, 11.46], [2.057, 10.131, 6.051], [5.978, 1.662, 7.615], [0.899, 7.543, 10.597], [6.999, 7.231, 11.9], [2.897, 2.404, 8.989], [9.453, 3.037, 5.136], [3.985, 9.291, 7.526], [4.941, 5.082, 6.156], [7.288, 9.983, 11.553], [10.035, 4.465, 7.385], [1.264, 8.725, 8.114], [8.048, 9.364, 7.65], [1.68, 3.224, 8.182], [7.469, 8.053, 8.449], [3.501, 10.36, 14.917], [3.304, 7.587, 9.374], [6.401, 3.313, 13.204], [6.226, 5.941, 5.64], [8.746, 0.332, 5.519], [5.35, 4.471, 9.085], [6.823, 5.702, 11.35], [8.416, 2.32, 7.293], [7.529, 1.106, 11.404], [4.129, 3.428, 9.28], [5.539, 1.998, 6.069], [4.389, 0.881, 5.799], [10.227, 5.948, 12.187], [2.103, 9.719, 10.426], [7.697, 1.473, 9.805], [3.386, 0.126, 6.84], [9.864, 3.447, 11.876], [0.299, 4.846, 9.809], [2.026, 5.938, 6.003], [6.414, 2.159, 11.995], [3.427, 0.098, 10.717], [6.776, 3.736, 8.877], [6.88, 1.986, 5.146], [7.811, 8.13, 5.381], [4.512, 8.522, 8.827], [0.859, 4.606, 8.299], [6.708, 4.25, 16.524], [9.31, 2.696, 13.201], [1.22, 8.806, 6.493], [9.792, 4.858, 11.092], [5.65, 5.58, 10.224], [9.922, 4.499, 5.756], [8.8, 5.603, 5.361], [1.813, 5.718, 7.604], [5.887, 7.891, 8.308], [0.28, 7.469, 12.116], [8.238, 5.176, 10.73], [2.895, 1.631, 10.429], [4.932, 5.23, 7.759], [3.539, 5.602, 5.538], [3.902, 0.184, 12.246], [0.549, 7.246, 18.146], [0.9, 5.006, 5.24], [4.643, 9.782, 9.92], [1.852, 8.358, 9.59], [8.143, 8.153, 9.883], [9.446, 8.463, 12.151], [4.967, 3.49, 5.845], [1.839, 7.519, 5.75], [1.28, 7.605, 13.373], [8.409, 1.913, 5.722], [7.998, 6.759, 7.597], [3.024, 1.074, 8.084], [6.177, 5.271, 22.338], [7.289, 3.521, 22.048], [4.766, 0.073, 19.651], [10.01, 0.018, 21.85], [0.888, 0.033, 18.316], [7.619, 1.772, 23.862], [7.914, 3.27, 13.816], [4.81, 1.768, 23.814], [10.009, 3.514, 21.846], [3.513, 0.018, 23.437], [3.399, 1.581, 19.594], [2.041, 0.017, 22.045], [7.29, 0.023, 22.048], [1.966, 8.688, 18.584], [0.925, 1.768, 22.327], [5.774, 5.253, 20.187], [0.927, 8.768, 22.33], [2.369, 8.769, 23.86], [2.368, 1.771, 23.853], [8.765, 3.518, 23.435], [0.927, 5.267, 22.328], [9.448, 3.305, 19.672], [0.635, 1.858, 20.198], [7.5, 3.367, 18.686], [6.178, 8.772, 22.336], [5.947, 7.174, 18.277], [9.761, 7.014, 19.61], [10.093, 5.505, 15.758], [4.761, 0.021, 21.854], [4.691, 7.173, 19.836], [4.663, 3.32, 19.599], [8.764, 0.02, 23.437], [7.621, 5.269, 23.864], [1.809, 1.944, 18.421], [10.063, 1.769, 23.806], [4.811, 5.27, 23.813], [2.039, 7.018, 22.046], [6.175, 1.771, 22.337], [2.32, 2.63, 16.56], [4.753, 4.884, 18.027], [3.513, 7.017, 23.438], [3.511, 3.518, 23.437], [0.811, 3.783, 15.835], [10.008, 7.017, 21.846], [4.811, 8.768, 23.81], [8.229, 9.388, 16.669], [2.368, 5.268, 23.859], [2.669, 3.822, 19.232], [8.692, 1.464, 19.641], [8.767, 7.019, 23.438], [7.621, 8.775, 23.864], [5.819, 1.795, 20.277], [6.955, 5.367, 18.329], [2.883, 6.725, 19.124], [4.76, 7.019, 21.853], [10.063, 5.266, 23.803], [4.76, 3.518, 21.855], [2.04, 3.52, 22.042], [10.063, 8.764, 23.806], [8.44, 6.824, 17.765], [5.504, 8.721, 16.204], [3.469, 10.103, 17.795], [7.776, 1.549, 16.262], [7.115, 8.846, 18.234], [0.643, 5.338, 20.057], [7.289, 7.022, 22.053], [9.948, 0.02, 19.789], [1.311, 6.844, 15.251], [8.715, 8.861, 19.504], [6.003, 8.783, 20.223], [8.584, 5.298, 19.713], [0.695, 8.713, 20.239], [6.164, 0.008, 18.251], [3.826, 9.342, 16.273], [7.39, 8.672, 14.165], [6.093, 0.44, 14.152], [7.988, 10.408, 14.915], [10.337, 2.593, 14.434], [5.23, 3.23, 14.323], [10.101, 7.988, 15.428], [1.873, 5.34, 18.757], [8.936, 6.854, 16.029], [2.527, 8.107, 16.429], [7.338, 6.525, 15.404], [5.088, 2.425, 17.588], [0.122, 3.256, 17.981], [4.669, 10.044, 13.634], [8.797, 1.238, 12.522], [4.863, 8.29, 13.611], [1.948, 5.289, 17.019], [4.831, 6.15, 15.23], [5.975, 7.562, 14.842], [4.361, 4.303, 16.01], [3.496, 8.899, 19.937], [6.812, 2.582, 17.238], [6.28, 4.794, 12.557], [1.989, 4.93, 14.692]]}, "structure_after_r2SCAN": {"cell_angstrom": [10.5, 10.5, 29.0], "elements": "Si O Si Si Si O O O O Si O O Si O O O O O Si O O Si O O Si Si O Si O Si O O O O Si O O Si O Si O O O Si Si O Si Si Si O Si O O O Si O O O O O O O O Si O O O O O Si O O Hf O Hf O O O O O O Hf O O O Hf Hf O Hf O O Hf Hf Hf O O Hf O Hf O O Hf Hf Hf O Hf O O O Hf O O Hf Hf Hf O O O O O O Hf O O Hf O O O O O O O O O O Hf O O Hf Hf O O O O O Ge O O Pa O O O Ge Ge O O O O Ge O O O O Ge Pa O Ge O O", "tags": "0000100111000100000111001101100111011011100001101100001110011011110010002212121222122121222221112111211221222211221221211221112222211111121111111111111111111111111111111", "positions_angstrom": [[8.664, 9.329, 6.13], [10.185, 8.838, 6.069], [7.684, 6.596, 5.983], [7.259, 2.282, 8.409], [7.957, 8.402, 11.449], [2.057, 10.131, 6.051], [5.978, 1.662, 7.615], [0.86, 7.504, 10.527], [7.026, 7.131, 11.888], [2.88, 2.403, 8.985], [9.453, 3.037, 5.136], [3.985, 9.291, 7.526], [4.941, 5.082, 6.156], [7.232, 9.878, 11.492], [10.035, 4.465, 7.385], [1.264, 8.725, 8.114], [8.048, 9.364, 7.65], [1.68, 3.224, 8.182], [7.469, 8.053, 8.449], [3.478, 10.21, 14.736], [3.306, 7.582, 9.366], [6.356, 3.177, 13.07], [6.226, 5.941, 5.64], [8.746, 0.332, 5.519], [5.331, 4.457, 9.078], [6.823, 5.627, 11.298], [8.416, 2.32, 7.293], [7.487, 0.989, 11.296], [4.122, 3.409, 9.284], [5.539, 1.998, 6.069], [4.389, 0.881, 5.799], [10.173, 5.915, 12.151], [2.097, 9.684, 10.442], [7.704, 1.39, 9.727], [3.386, 0.126, 6.84], [9.855, 3.392, 11.8], [0.312, 4.834, 9.804], [2.026, 5.938, 6.003], [6.366, 2.037, 11.862], [3.402, 0.104, 10.683], [6.763, 3.717, 8.901], [6.88, 1.986, 5.146], [7.811, 8.13, 5.381], [4.512, 8.522, 8.827], [0.859, 4.606, 8.299], [6.566, 4.073, 16.234], [9.262, 2.562, 13.045], [1.22, 8.806, 6.493], [9.774, 4.818, 11.049], [5.627, 5.582, 10.199], [9.922, 4.499, 5.756], [8.8, 5.603, 5.361], [1.813, 5.718, 7.604], [5.887, 7.891, 8.308], [0.265, 7.422, 12.045], [8.228, 5.112, 10.659], [2.827, 1.625, 10.414], [4.932, 5.23, 7.759], [3.539, 5.602, 5.538], [3.929, 0.24, 12.186], [0.447, 6.989, 17.879], [0.9, 5.006, 5.24], [4.629, 9.794, 9.902], [1.852, 8.339, 9.578], [8.159, 8.086, 9.874], [9.446, 8.433, 12.125], [4.967, 3.49, 5.845], [1.839, 7.519, 5.75], [1.318, 7.514, 13.258], [8.409, 1.913, 5.722], [7.998, 6.759, 7.597], [3.024, 1.074, 8.084], [5.979, 5.09, 22.031], [7.09, 3.34, 21.74], [4.615, -0.09, 19.35], [9.812, -0.162, 21.543], [0.735, -0.149, 18.017], [7.421, 1.591, 23.554], [7.87, 3.108, 13.681], [4.612, 1.588, 23.506], [9.811, 3.333, 21.538], [3.314, -0.163, 23.129], [3.239, 1.419, 19.317], [1.842, -0.163, 21.737], [7.092, -0.158, 21.741], [1.829, 8.512, 18.333], [0.727, 1.587, 22.02], [5.606, 5.071, 19.887], [0.729, 8.587, 22.022], [2.17, 8.588, 23.552], [2.17, 1.59, 23.546], [8.567, 3.338, 23.127], [0.729, 5.086, 22.021], [9.288, 3.131, 19.373], [0.47, 1.682, 19.885], [7.364, 3.187, 18.397], [5.98, 8.592, 22.029], [5.817, 6.975, 17.986], [9.589, 6.826, 19.31], [9.987, 5.292, 15.462], [4.563, -0.16, 21.546], [4.551, 6.979, 19.536], [4.492, 3.167, 19.3], [8.566, -0.16, 23.129], [7.423, 5.089, 23.556], [1.671, 1.751, 18.152], [9.864, 1.588, 23.499], [4.613, 5.089, 23.505], [1.841, 6.837, 21.738], [5.976, 1.591, 22.03], [2.243, 2.481, 16.306], [4.612, 4.699, 17.718], [3.315, 6.837, 23.13], [3.312, 3.337, 23.129], [0.692, 3.587, 15.618], [9.81, 6.836, 21.539], [4.613, 8.587, 23.502], [8.181, 9.265, 16.48], [2.17, 5.087, 23.551], [2.503, 3.664, 18.943], [8.539, 1.285, 19.333], [8.569, 6.838, 23.13], [7.423, 8.594, 23.556], [5.65, 1.627, 19.965], [6.805, 5.174, 18.002], [2.731, 6.538, 18.891], [4.562, 6.838, 21.546], [9.865, 5.086, 23.496], [4.562, 3.338, 21.547], [1.842, 3.339, 21.734], [9.865, 8.583, 23.498], [8.306, 6.628, 17.431], [5.406, 8.504, 15.985], [3.325, 9.964, 17.546], [7.722, 1.393, 16.056], [6.953, 8.664, 17.948], [0.455, 5.13, 19.773], [7.091, 6.841, 21.746], [9.772, -0.166, 19.473], [1.236, 6.641, 15.074], [8.556, 8.66, 19.219], [5.844, 8.603, 19.91], [8.417, 5.125, 19.413], [0.524, 8.531, 19.931], [6.02, -0.173, 17.956], [3.741, 9.154, 16.066], [7.331, 8.564, 14.043], [6.124, 0.321, 14.04], [8.035, 10.26, 14.737], [10.275, 2.355, 14.268], [5.137, 3.066, 14.129], [10.014, 7.787, 15.186], [1.694, 5.192, 18.487], [8.826, 6.639, 15.711], [2.436, 7.93, 16.22], [7.254, 6.309, 15.023], [4.944, 2.255, 17.28], [-0.011, 3.093, 17.669], [4.699, 9.953, 13.492], [8.784, 1.129, 12.344], [4.844, 8.194, 13.356], [1.847, 5.118, 16.752], [4.71, 5.974, 14.983], [5.87, 7.372, 14.593], [4.132, 4.126, 15.728], [3.349, 8.715, 19.653], [6.666, 2.412, 16.951], [6.274, 4.671, 12.46], [1.953, 4.716, 14.487]]}, "run_times": ["melt and quench of 2 cells with the learned potential PET-MAD, 64 runs (169 atoms): 3,075 to 6,263 s each on 4 vCPUs (AMD EPYC, Intel Xeon).", "r²SCAN relaxation, 128 runs (169 atoms): 196 to 2,552 s each on 16 vCPUs (AMD EPYC, Intel Xeon).", "HSE06 single point, 4 runs (169 atoms): 433 to 587 s each on 16 vCPUs (AMD EPYC)."]}